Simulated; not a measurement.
{"series": "Single impacts of H at 25 eV on bare Si(100), with buckled dimers (p(2×2)), after adding 10.2 Cl per nm², along the normal", "what_changes": "the aim", "about": "These values are gathered from the members' own records, and the series may have further members that aren't given here. A pair of members is compared in the methods that have both. The methods disagree on it if two put it in opposite orders, each by more than any stated margin, and it's otherwise too close to tell if one is within that margin. Signs are counted likewise. A percentage is null where the mean size is within the margin. Agreement between methods doesn't show that they're right.", "quantities": [{"quantity": "the share of its energy that the projectile takes away, in %", "methods_and_checks": ["Each value is from one trajectory of a neutral atom into a slab at rest, by Born–Oppenheimer dynamics in VASP in the functional that is named. It hasn't been checked against measurements. The periodic cells are small, which can change what leaves and the damage. Such cells were tested against much larger ones with Ar, on a learned potential. Where either cell lost an atom off its top, both lost as many in about 70%. The counts of broken bonds differed by 28% of their mean. Bonds are judged by distance."], "members": [{"member": "a point 0.1 Å from the highest Si atom", "note": "In r²SCAN: The H is reflected, and keeps 22.01 eV (88.1% of its energy). Nothing else leaves within 77 fs. No bond is left broken or new. Its own record lists a doubt.", "r²SCAN": 88.1}, {"member": "point 1 of an evenly scattered sequence", "note": "In r²SCAN: The H goes right through the slab, and keeps 12.89 eV (51.5% of its energy). Nothing else leaves within 66 fs. The impact reaches the slab's back, so the slab wasn't relaxed. Its own record lists a doubt.", "PBEsol": 81.5, "RPBE": 82.9}]}, {"quantity": "the projectile's greatest depth beneath the host's highest atom, in Å", "methods_and_checks": ["Each value is from one trajectory of a neutral atom into a slab at rest, by Born–Oppenheimer dynamics in VASP in the functional that is named. It hasn't been checked against measurements."], "members": [{"member": "a point 0.1 Å from the highest Si atom", "note": "Its own record lists a doubt.", "r²SCAN": -0.67}, {"member": "point 1 of an evenly scattered sequence", "note": "It goes right through the slab. Its own record lists a doubt.", "PBEsol": 6.04, "RPBE": 6.4}]}, {"quantity": "the greatest kinetic energy of any of the slab's atoms, in eV", "methods_and_checks": ["Each value is from one trajectory of a neutral atom into a slab at rest, by Born–Oppenheimer dynamics in VASP in the functional that is named. It hasn't been checked against measurements."], "members": [{"member": "a point 0.1 Å from the highest Si atom", "note": "Its own record lists a doubt.", "r²SCAN": 2.86}, {"member": "point 1 of an evenly scattered sequence", "note": "Its own record lists a doubt.", "r²SCAN": 3.48, "PBEsol": 1.93, "RPBE": 3.42}]}, {"quantity": "the potential energy at the step with the greatest force on the projectile, in eV", "methods_and_checks": ["Single points in VASP on structures from one r²SCAN trajectory for each member, counted from the slab at rest and the projectile far away. All the methods share those structures, and what an impact leaves is partly chance, so their agreement doesn't make a jump between members a trend. No such energy has been checked against a measurement."], "members": [{"member": "a point 0.1 Å from the highest Si atom", "note": "Its own record lists a doubt.", "r²SCAN": 23.39, "r²SCAN+rVV10": 23.38, "PBEsol": 23.22, "RPBE": 23.59}, {"member": "point 1 of an evenly scattered sequence", "note": "Its own record lists a doubt.", "r²SCAN": 23.62, "r²SCAN+rVV10": 23.6, "PBEsol": 23.49, "RPBE": 23.86}], "agreement": {"margin": 0.2, "all methods": {"on_each_member's_sign": {"agree": 2, "disagree": 0}, "on_each_pair's_order": {"agree": 1, "disagree": 0}}, "r²SCAN+rVV10 against r²SCAN": {"on_each_member's_sign": {"agree": 2, "disagree": 0}, "on_each_pair's_order": {"agree": 1, "disagree": 0}, "mean_difference": -0.015, "mean_absolute_difference_as_percent_of_the_mean_size": 0.1, "mean_absolute_difference_in_changes_between_members_as_percent_of_their_mean_size": 4.3}, "PBEsol against r²SCAN": {"on_each_member's_sign": {"agree": 2, "disagree": 0}, "on_each_pair's_order": {"agree": 1, "disagree": 0}, "mean_difference": -0.15, "mean_absolute_difference_as_percent_of_the_mean_size": 0.6, "mean_absolute_difference_in_changes_between_members_as_percent_of_their_mean_size": 17.4}, "RPBE against r²SCAN": {"on_each_member's_sign": {"agree": 2, "disagree": 0}, "on_each_pair's_order": {"agree": 1, "disagree": 0}, "mean_difference": 0.22, "mean_absolute_difference_as_percent_of_the_mean_size": 0.9, "mean_absolute_difference_in_changes_between_members_as_percent_of_their_mean_size": 17.4}}}]}